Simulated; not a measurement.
{"formula": "Ba3Mg7Ge4", "space_group": "C2/m", "property": "Bader charges", "method": {"name": "r²SCAN, with Bader's analysis of the density", "program": "our DFT code", "known_error": "In our tests on over 100 crystals, our DFT code's and VASP's mean charges of an element differed by 0.01 e in the median, and by about 0.3 e at most, in perchlorates, where our DFT code's match a calculation with all the electrons."}, "notes": ["Sites are numbered by element in the order of the structure's list, and are given only where an element's atoms differ by 0.05 e or more.", "A Bader charge is not an oxidation state: in a salt it's usually smaller, and in an alloy it also counts how the atoms share the space.", "Our own script averages the atoms' charges, and gives any maximum of the density on a bond between two like atoms of a non-metal or metalloid to those atoms.", "Electrons between the atoms, as in an electride, count as an atom's unless the density has a maximum there."], "structure": {"cell": {"a": 17.831, "b": 4.634, "c": 10.808, "beta": 125.04}, "sites": [["Ba", "2a", 0, 0, 0], ["Ba", "4i", 0.3036, 0, 0.2987], ["Mg", "2c", 0, 0, 0.5], ["Mg", "4i", 0.1652, 0, 0.4268], ["Mg", "4i", 0.3187, 0, 0.9809], ["Mg", "4i", 0.4934, 0, 0.7045], ["Ge", "4i", 0.1247, 0, 0.8431], ["Ge", "4i", 0.3443, 0, 0.7223]], "relaxed_in": "r²SCAN", "starting_structure": "a calculated one from the Alexandria database"}, "values": {"mean_charges_e": {"Ba": 1.11, "Mg": 1.06, "Ge": -2.68}, "charges_of_unlike_sites_e": {"Ba1": 1.24, "Ba2": 1.04, "Mg1": 0.22, "Mg2": 1.12, "Mg3": 1.4, "Mg4": 1.07}, "mean_basin_volumes_Å3": {"Ba": 28.5, "Mg": 13.2, "Ge": 46.9}}, "ground_state": {"method": "r²SCAN", "program": "our DFT code", "energy_above_hull_meV_per_atom": 74, "magnetic_order": "none"}, "run_times": {"this_property": ["Our DFT code, r²SCAN single point with Bader charges (14 atoms, 288 k-points): 40 s on 16 vCPUs (Intel Xeon)."]}}